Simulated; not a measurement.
{"reaction": "Hf(OMe)4(OH2) → Hf(OMe)4 + H2O", "what": "Loss of OH2 from aquatetramethoxohafnium as a neutral molecule, in the gas", "ligands": {"OMe": "methoxo", "OH2": "aqua"}, "about": "Each species is calculated as one uncharged molecule in vacuum, in its lowest form found, whatever its form in a real solid, liquid or vapour. Molecules are chosen to fill series, and some have never been made.", "series": ["Loss of OH2 from M(OMe)4(OH2) as a neutral molecule, in the gas", "Loss of L from Hf(OMe)4L as a neutral molecule, in the gas", "Loss of OH2 from Hf(OH2)Z4 as a neutral molecule, in the gas"], "method": {"program": "The DFT code, in Gaussian basis sets, with all electrons and scalar relativity (X2C).", "structures": "Shapes, conformers and spins were searched with the learned potential OrbMol-v2. The lowest few of each spin were then relaxed in PBE0-D3(BJ), which also gave the harmonic vibrations. That used x2c-TZVPPall on C and H, and the energies' basis on other atoms.", "energies": "Single points on those structures, each with a search for lower electronic states, in x2c-TZVPPall (quadruple zeta from K on) with added diffuse functions, and with no counterpoise correction. Open shells are unrestricted, and so is a singlet where that lowers it. Each species has the spin that is lowest in ωB97M-V, which is the main method. ωB97M(2) is a double hybrid.", "CCSD(T)": "On restricted Hartree–Fock orbitals, in x2c-TZVPPall, plus MP2's change on going to x2c-QZVPPall with added diffuse functions. Hf to Hg instead have cc-pwCVTZ-PP and cc-pwCVQZ-PP, with core potentials. The valence is correlated, with any shells just under it, and the rest is frozen. It isn't extrapolated to a complete basis.", "thermal_terms": "An ideal gas at 1 bar, of rigid rotors with PBE0-D3(BJ)'s unscaled harmonic vibrations. The entropy of modes under about 100 cm⁻¹ is damped by Grimme's formula. Only one conformer counts, so entropies and free energies of floppy molecules are rough. All the methods share these terms, and the spin–orbit shift.", "charges_and_bond_orders": "Intrinsic charges and spin populations come from the DFT code's own form of intrinsic atomic orbitals, and bond orders are Wiberg–Mayer indices in similar orbitals.", "spin_orbit_coupling": "Its shift is that of self-consistent two-component PBE0, in a triple-zeta basis with spin–orbit core potentials on heavy atoms. A light degenerate radical has its first-order lowering instead, and a free F, Cl or Br atom has its hydride's shift plus that lowering (an atom's from the DFT code's built-in PBE atom)."}, "check_against_measurements": "This reaction counts as unchecked, as the check had too few cases like it. On 25 measured binding enthalpies of neutral ligands (mostly CO on transition metals, and amines and ethers on group 13), ωB97M-V is off by a mean of 13 kJ/mol (12%), and misses the marks that were set beforehand.", "check_of_the_search": "Of 139 random reactions that were searched again, with 2.5 times the effort and other random starts, 0 of 263 species and 2 of 32 saddles came out over 4 kJ/mol lower. The largest fall in a barrier was 41 kJ/mol (13%). The reaction enthalpies moved by a mean of 0.1 kJ/mol (0.04%). That leaves out 1 whose repeat hadn't ended.", "products_less_reactants": {"enthalpy_at_298_K_kJ_per_mol": {"ωB97M-V": 45.0, "PBE0-D3(BJ)": 39.4, "r²SCAN-D4": 46.5, "ωB97M(2)": 44.6, "CCSD(T)": 42.5}, "agreement": "The 5 values agree on its sign. They span 7 kJ/mol, or 16% of ωB97M-V's.", "its_parts_kJ_per_mol": {"ωB97M-V electronic energy": 51.5, "spin–orbit shift": -0.1, "PBE0-D3(BJ) zero-point energy": -10.7, "heating to 298 K": 4.3}, "PBE0-D3(BJ)_entropy_at_298_K_J_per_mol_K": 134, "ωB97M-V_Gibbs_energy_at_1_bar_kJ_per_mol": {"298 K": 5, "500 K": -21, "700 K": -45}, "D3(BJ)_dispersion's_part_of_PBE0's_value_kJ_per_mol": 9.7}, "the_broken_bond_in_PBE0-D3(BJ)": {"ligand": "OH2", "distances_Å": {"Hf–O": 2.408}, "bond_order": 0.24, "relaxed_force_constant_N_per_m": 52, "ligand's_intrinsic_charge_e": 0.09, "ligand's_Bader_charge_e": 0.03, "electronic_energy_to_part_the_unrelaxed_fragments_kJ_per_mol": 78, "their_relaxation_afterwards_kJ_per_mol": {"the rest": -32, "the ligand": -1}}, "ceilings_on_the_rate": {"method": "A rough ceiling, as no path was searched: the equilibrium constant, times the rate at which the two products would rejoin if every collision of hard spheres 5 Å across did so, and at most kT/h. A barrier to rejoining, a change of spin or the need to line up makes the real rate lower, perhaps by powers of ten. It's the forward rate alone, in the high-pressure limit, so a small molecule at a reactor's pressure can be far slower, and a surface far faster. The rates aren't checked against measurements, and an error of 10 kJ/mol changes one 8-fold at 300 °C. The methods share their entropies, whose error can be tenfold too, and isn't in the spread.", "200 °C": {"log10_of_the_rate_per_s": {"ωB97M-V": 11.9, "PBE0-D3(BJ)": 12.5, "r²SCAN-D4": 11.7, "ωB97M(2)": 11.9, "CCSD(T)": 12.2}, "spread_across_methods_in_powers_of_ten": 0.8, "in_ωB97M-V": {"set_by": "the products' parting", "ΔH_kJ_per_mol": 43, "log10_of_the_prefactor_of_exp(−ΔH/RT)_per_s": 16.7}}, "300 °C": {"log10_of_the_rate_per_s": {"ωB97M-V": 12.7, "PBE0-D3(BJ)": 13.1, "r²SCAN-D4": 12.5, "ωB97M(2)": 12.7, "CCSD(T)": 12.9}, "spread_across_methods_in_powers_of_ten": 0.6, "at the cap that kT/h sets": ["PBE0-D3(BJ)"], "in_ωB97M-V": {"set_by": "the products' parting", "ΔH_kJ_per_mol": 42, "log10_of_the_prefactor_of_exp(−ΔH/RT)_per_s": 16.5}}, "400 °C": {"log10_of_the_rate_per_s": {"ωB97M-V": 13.1, "PBE0-D3(BJ)": 13.1, "r²SCAN-D4": 13.0, "ωB97M(2)": 13.1, "CCSD(T)": 13.1}, "spread_across_methods_in_powers_of_ten": 0.1, "at the cap that kT/h sets": ["ωB97M-V", "PBE0-D3(BJ)", "ωB97M(2)", "CCSD(T)"]}}, "species": [{"species": "Hf(OMe)4(OH2)", "name": "aquatetramethoxohafnium", "formula": "C4H14HfO5", "spin": "singlet", "starts_relaxed": {"by the learned potential": 56, "by DFT, until clearly higher": 2}, "in_PBE0-D3(BJ)": {"bonds_to_the_centre": [{"ligand": "OMe", "count": 2, "distances_Å": {"Hf–O": 1.914}, "bond_order": 1.01, "relaxed_force_constant_N_per_m": 393, "ligand's_intrinsic_charge_e": -0.36}, {"ligand": "OMe", "count": 2, "distances_Å": {"Hf–O": 1.977}, "bond_order": 0.82, "relaxed_force_constant_N_per_m": 206, "ligand's_intrinsic_charge_e": -0.46}, {"ligand": "OH2", "count": 1, "distances_Å": {"Hf–O": 2.408}, "bond_order": 0.24, "relaxed_force_constant_N_per_m": 52, "ligand's_intrinsic_charge_e": 0.09}], "angles_degrees": {"O–Hf–O": [74, 86, 101, 104, 114, 116, 117, 169]}, "centre's_charge_e": {"intrinsic": 1.59, "Bader": 2.7}, "dipole_moment_D": 0.89, "highest_filled_level_eV": -7.38, "orbital_gap_eV": 7.01, "zero_point_energy_kJ_per_mol": 500.5, "entropy_at_298_K_J_per_mol_K": 584, "strongest_harmonic_infrared_bands_[cm⁻¹,km/mol]": [[480, 326], [570, 368], [1161, 588], [1221, 651], [2996, 389]], "atoms_Å": "Hf 0.000 0.000 0.000; C -1.863 0.636 2.631; O -1.197 0.357 1.451; H -1.155 0.828 3.445; H -2.501 1.519 2.519; H -2.500 -0.205 2.926; C 3.119 -0.001 0.969; O 1.745 0.055 0.807; H 3.506 0.956 1.336; H 3.393 -0.775 1.694; H 3.620 -0.229 0.021; C -1.207 2.647 -1.225; O -0.446 1.479 -1.234; H -1.899 2.662 -2.075; H -0.563 3.530 -1.303; H -1.801 2.741 -0.308; C -1.536 -2.754 -0.167; O -0.645 -1.771 -0.596; H -2.242 -3.007 -0.965; H -2.118 -2.427 0.704; H -1.001 -3.669 0.110; O 1.137 -0.474 -2.068; H 0.737 0.242 -2.577; H 0.648 -1.279 -2.282"}}, {"species": "Hf(OMe)4", "name": "tetramethoxohafnium", "formula": "C4H12HfO4", "spin": "singlet", "starts_relaxed": {"by the learned potential": 32, "by DFT, until clearly higher": 1}, "in_PBE0-D3(BJ)": {"bonds_to_the_centre": [{"ligand": "OMe", "count": 4, "distances_Å": {"Hf–O": 1.915}, "bond_order": 0.96, "relaxed_force_constant_N_per_m": 408, "ligand's_intrinsic_charge_e": -0.39}], "angles_degrees": {"O–Hf–O": [109, 110]}, "centre's_charge_e": {"intrinsic": 1.58, "Bader": 2.69}, "dipole_moment_D": 0.06, "highest_filled_level_eV": -7.51, "orbital_gap_eV": 7.24, "zero_point_energy_kJ_per_mol": 433.2, "entropy_at_298_K_J_per_mol_K": 530, "strongest_harmonic_infrared_bands_[cm⁻¹,km/mol]": [[210, 117], [489, 280], [1229, 2054], [3002, 508], [3067, 325]], "atoms_Å": "Hf 0.000 0.000 0.000; C -1.729 -0.359 2.786; O -1.004 -0.218 1.616; H -2.666 -0.895 2.602; H -1.158 -0.920 3.533; H -1.976 0.620 3.212; C -1.537 -1.519 -2.493; O -0.899 -0.893 -1.437; H -1.780 -0.801 -3.283; H -0.901 -2.298 -2.926; H -2.470 -1.989 -2.163; C 3.018 -1.276 0.395; O 1.749 -0.748 0.228; H 3.200 -2.086 -0.318; H 3.142 -1.680 1.406; H 3.783 -0.508 0.240; C 0.259 3.214 -0.699; O 0.148 1.866 -0.403; H 1.310 3.503 -0.807; H -0.257 3.451 -1.635; H -0.182 3.825 0.096"}}, {"species": "H2O", "name": "water", "formula": "H2O", "smiles": "O", "spin": "singlet"}], "run_times": ["search over shapes, conformers and spins, with the learned potential OrbMol-v2, 3 runs (3 to 24 atoms): 13 to 353 s each on 4 vCPUs (AMD EPYC).", "PBE0-D3(BJ) relaxations and vibrations, in the DFT code (24 atoms): 396 s on 16 vCPUs (AMD EPYC).", "single points in four functionals, with PBE0's charges and bond orders, in the DFT code (24 atoms): 129 s on 16 vCPUs (AMD EPYC).", "PBE0-D3(BJ) relaxations and vibrations, in the DFT code (21 atoms): 184 s on 8 vCPUs (AMD EPYC).", "single points in four functionals, with PBE0's charges and bond orders, in the DFT code (21 atoms): 114 s on 8 vCPUs (AMD EPYC).", "PBE0-D3(BJ) relaxations and vibrations, in the DFT code (3 atoms): 7 s on 4 vCPUs (AMD EPYC).", "single points in four functionals, with PBE0's charges and bond orders, in the DFT code (3 atoms): 13 s on 4 vCPUs (AMD EPYC).", "PBE0 single points without and with spin–orbit coupling, in the DFT code, 2 runs (21 to 24 atoms): 9 to 26 s each on 8 vCPUs (AMD EPYC).", "CCSD(T) in a triple-zeta basis, and MP2 in a quadruple-zeta one, in the DFT code (24 atoms): 42 s on one H100.", "CCSD(T) in a triple-zeta basis, and MP2 in a quadruple-zeta one, in the DFT code (21 atoms): 528 s on 32 vCPUs (AMD EPYC).", "PBE0 single points without and with spin–orbit coupling, in the DFT code (3 atoms): 3 s on 4 vCPUs (AMD EPYC).", "CCSD(T) in a triple-zeta basis, and MP2 in a quadruple-zeta one, in the DFT code (3 atoms): 3 s on 4 vCPUs (AMD EPYC).", "PBE0-D3(BJ) single points of the two unrelaxed fragments, in the DFT code (21 atoms): 35 s on 8 vCPUs (AMD EPYC)."]}